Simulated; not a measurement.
{"title": "Dissociative adsorption, on W(110), with half a layer of O in threefold hollows (2×1): ZnEt₂ dissociates at its bond to Et", "sort": "dissociative adsorption", "process": "Steps of this sort occur in chemical vapour and atomic layer deposition. These molecules and this surface are one of many combinations that were calculated for comparison, and need not be a working process.", "equation": "ZnEt₂ → ZnEt* + Et*", "notation": "A star marks what is bound to the surface. Et is ethyl.", "surface": "W(110), with half a layer of O in threefold hollows (2×1)", "molecules": ["ZnEt₂, diethylzinc (DEZ)"], "series": [{"series": "on several surfaces: ZnEt₂ dissociates at its bond to Et", "what_changes": "the surface", "here": "W(110), with half a layer of O in threefold hollows (2×1)"}], "method": {"slab": "The slab was cut from the bulk crystal, with 4 atomic layers. The lowest 2 are held at the bulk's places. The cell has r²SCAN+rVV10's own lattice constants. For this record DFT relaxed all but the 32 held atoms of the slab's 72 (W₆₄O₈), in a periodic cell of 10.95 by 10.95 Å at 109° (1.13 nm²) that is 25 Å high.", "dft": "Plane-wave PAW DFT in our DFT code, with a cutoff of 540 eV (around which the plane waves fade out), a 3×3 mesh of k-points centred on Γ, Gaussian smearing of 0.2 eV and a dipole correction. Each gas is one molecule in a box, at the same cutoff. Structures were converged on r²SCAN+rVV10's own forces, to 0.03 eV/Å unless a doubt says otherwise, by our optimiser, in which a learned potential only chooses the next point. Each energy is then a single point with a search for lower electronic states, magnetic ones included. The values in rev-vdW-DF2 and RPBE are such single points on r²SCAN+rVV10's structures, and not those methods' own minima or saddles. RPBE has no dispersion term, so can put a state that dispersion binds, as it does a large adsorbed molecule, far too high.", "search": "Paths were searched with the potential PET-MAD (PET-MAD-S 1.6, learned from r²SCAN without spin), with D3(BJ) added. From 16 choices of reacting atoms it relaxed 224 poses with the bonds half made, tried to climb from 32 of them to saddles, and drove the bonds from 20 other starts, and found 20 paths, repeats included. The choices were of these sorts: with the molecule's Zn brought to an O atom bonded to three W, and its C to a W atom bonded to one O and ten W; with the molecule's Zn brought to an O atom bonded to three W, and its C to a W atom bonded to two O and ten W; over one W atom; with the molecule's Zn brought to a W atom bonded to one O and ten W, and its C to a W atom bonded to one O and ten W; with the molecule's Zn brought to a W atom bonded to two O and ten W, and its C to a W atom bonded to one O and ten W; with the molecule's Zn brought to a W atom bonded to one O and ten W, and its C to a W atom bonded to two O and ten W. A second learned potential made 183 further searches for saddles and relaxed 200 poses of the adsorbed gas. The path that is given began as the second potential's proposal. 8 of the lowest paths were then tried in DFT. The record gives one that runs downhill from the gas if there is one, and otherwise the lowest, preferring those without side reactions. A lower path, or another reaction altogether, may exist. Any barrier between the gas and the path's start wasn't searched for in DFT.", "zero_point_terms": "They are harmonic, from the vibrations of 17 atoms at and around the reacting bonds, with all the others held. Each is for r²SCAN+rVV10's own states, and needn't suit a method whose value is between others."}, "known_errors": ["This sort of step missed our check against measurements. Against 10 barriers from the gas to the dissociation of H₂, CH₄ and NH₃ on elemental metals, derived from experiments, r²SCAN+rVV10 was off by 0.34 eV on average (55% of their mean size), and too low in 9. Of 24 differences over 0.3 eV between those cases, r²SCAN+rVV10 had the right sign in 24, and was off by 0.26 eV (35%) on average. Most of the references are for a rigid face, where ours relaxes. That of H₂ on Ru is on the way in from the gas, where ours is a later saddle. No precursor was checked.", "In 97 random steps of this kind, searched with one potential, a second search with twice the tries found a path more than 0.1 eV lower, or one with no barrier, in 16, where barriers averaged 0.9 eV. Three slower ones hadn't ended, and neither search can find a mechanism that wasn't among its routes.", "On our structures, mostly of non-metals, VASP's single points repeated 133 of r²SCAN+rVV10's barriers to 0.008 eV on average (1% of their mean size), and 159 reaction energies to 0.012 eV (1%). A finer k-mesh moved such values by under 0.01 eV on average (under 1%), and by 0.17 eV at most.", "Energies are electronic ones, extrapolated to no smearing, with no zero-point, thermal or entropy terms and no spin–orbit coupling. They hold for this slab and coverage, and the slab's size wasn't varied for this case."], "reacting_bonds": {"site_and_mechanism": "with the molecule's Zn brought to a W atom bonded to one O and ten W, and its C to a W atom bonded to two O and ten W", "bonds_to_break": ["Zn73–C75"], "pairs_that_the_search_drew_together": ["Zn73–W51", "C75–W63"]}, "outcome": "No barrier was found along this path. DFT followed it downhill to the reacted state. It starts 1.29 eV below the reactants apart, with the gas's nearest atom 2.3 Å from one of the surface's. That took a rough scan of the bonds' lengths out of a shallow minimum, which rose by no more than 0.01 eV. The gas can also stay whole, as the adsorbed complex, and the barrier from that is unknown.", "values": [{"quantity": "barrier from the path's start to its end", "definition": "No saddle was found, in r²SCAN+rVV10. The other methods didn't test that.", "eV": {"r²SCAN+rVV10": 0.0}}, {"quantity": "adsorption energy", "definition": "The energy of the adsorbed complex less that of the reactants apart. It's negative where the gas binds, before it reacts. Only places near the reacting sites were searched.", "eV": {"r²SCAN+rVV10": -1.33, "rev-vdW-DF2": -0.98, "RPBE": 0.5}, "agreement": "The slab's 2 methods with dispersion agree on the sign, and span 0.35 eV, or 26% of r²SCAN+rVV10's value. RPBE, without dispersion, has the opposite sign to r²SCAN+rVV10.", "zero_point_term_to_add_eV": {"r²SCAN+rVV10": 0.01}}, {"quantity": "reaction energy", "definition": "The energy of the path's end less that of the reactants apart. It's negative where the step releases energy. The product is the minimum in which this path ends, and may not be the lowest.", "eV": {"r²SCAN+rVV10": -2.12, "rev-vdW-DF2": -1.79, "RPBE": -0.38}, "agreement": "The slab's 2 methods with dispersion agree on the sign, and span 0.33 eV, or 16% of r²SCAN+rVV10's value. RPBE, without dispersion, has the same sign as r²SCAN+rVV10.", "zero_point_term_to_add_eV": {"r²SCAN+rVV10": 0.03}}], "notes": ["A separate search over sites and conformers found no product of this equation alone that lies more than 0.05 eV below this path's."], "states": {"about": "All of these are r²SCAN+rVV10's, unless a key names another method. An atom's number is its place in the cell, and a bonded neighbour is any atom within about 1.3 times the sum of the covalent radii, which at a saddle can be a mere contact. Energies count from the surface before the step, with any arriving gas far away. Where a molecule has no bound empty level, its LUMO is a state of its box. A d band's centre is taken from 10 eV below the Fermi level to 5 eV above. The dipole is the whole cell's, and is positive where its positive end is on top.", "in_order": [{"state": "the surface before the step", "is": "a minimum", "bonded_neighbours_Å": {"W51": "O67 2.04, 10 W at 2.63 to 3.20", "W63": "O71 2.04, O70 2.07, 10 W at 2.63 to 3.19"}, "bader_charges_e": {"W51": 0.38, "W63": 0.65}, "work_function_eV": 5.13, "d_band_centres_from_the_fermi_level_eV": {"W51": -0.55, "W63": -0.48}, "dipole_e_Å": 0.0}, {"state": "the arriving gas", "is": "a molecule of ZnC₄H₁₀", "lengths_Å": {"Zn73–C75": 1.93}, "bonded_neighbours_Å": {"Zn73": "C82 1.93, C75 1.93", "C75": "H80 1.10, H79 1.10, C74 1.53, Zn73 1.93"}, "bader_charges_e": {"Zn73": 0.78, "C75": -0.31}, "homo_lumo_gap_eV": {"r²SCAN+rVV10": 5.15}}, {"state": "the adsorbed complex", "is": "a minimum off the path, the lowest that was found with the gas whole, which may lie at another site", "energy_eV": -1.33, "lengths_Å": {"Zn73–C75": 1.96, "Zn73–W58": 2.69, "Zn73–W57": 2.77}, "bonded_neighbours_Å": {"W57": "O69 2.16, C82 2.40, 10 W at 2.64 to 3.36, Zn73 2.77", "W58": "O70 2.08, 10 W at 2.63 to 3.27, Zn73 2.69", "Zn73": "C75 1.96, C82 2.15, W58 2.69, W57 2.77, W53 2.92", "C75": "H79 1.09, H80 1.10, C74 1.52, Zn73 1.96"}, "bader_charges_e": {"W57": 0.59, "W58": 0.33, "Zn73": 0.6, "C75": -0.28, "sum over the atoms from the gas": -0.02}, "work_function_eV": 4.67, "dipole_e_Å": 0.28, "other_bonds_since_the_reactants": "W53–Zn73, W57–Zn73, W57–C82 and W58–Zn73 formed"}, {"state": "the path's start", "is": "a minimum", "energy_eV": -1.29, "lengths_Å": {"Zn73–C75": 2.11, "Zn73–W51": 2.71, "C75–W63": 3.2}, "other_bonds_since_the_reactants": "W50–Zn73, W51–C75 and W62–Zn73 formed"}, {"state": "the path's end", "is": "a minimum", "energy_eV": -2.12, "lengths_Å": {"Zn73–C75": 4.84, "Zn73–W51": 4.68, "C75–W63": 2.51}, "bonded_neighbours_Å": {"W51": "O67 2.08, C75 2.26, 10 W at 2.61 to 3.26", "W63": "O71 2.06, O70 2.11, C75 2.51, 10 W at 2.61 to 3.20", "Zn73": "C82 1.95, W49 2.76, W61 2.79, W50 2.81", "C75": "H79 1.10, H80 1.11, C74 1.54, W51 2.26, W63 2.51"}, "bader_charges_e": {"W51": 0.65, "W63": 0.76, "Zn73": 0.43, "C75": -0.42, "sum over the atoms from the gas": -0.22}, "work_function_eV": 4.72, "dipole_e_Å": 0.24, "other_bonds_since_the_reactants": "W49–Zn73, W50–Zn73, W51–C75 and W61–Zn73 formed"}]}, "structures": {"about": "Positions in Å of the reacting groups and the atoms that hold them, with the vacuum along +z. The slab is periodic in its plane, so two bonded atoms may be printed a cell apart. The minima and saddles are r²SCAN+rVV10's.", "the path's start": "W49 7.20 -5.08 12.67; W50 6.27 -2.49 12.69; W51 5.35 0.05 12.84; W61 4.58 -5.20 12.71; W62 3.63 -2.63 12.69; W63 2.72 -0.04 12.70; Zn73 4.96 -1.61 14.94; C74 5.52 0.60 16.46; C75 4.60 0.45 15.24; H76 5.37 1.57 16.94; H77 5.32 -0.17 17.21; H78 6.58 0.54 16.18; H79 4.58 1.43 14.73; H80 3.55 0.30 15.55; C81 3.33 -2.72 17.05; C82 4.72 -2.87 16.43; H83 2.55 -2.95 16.33; H84 3.20 -3.40 17.90; H85 3.15 -1.71 17.43; H86 5.51 -2.65 17.16; H87 4.88 -3.88 16.06", "the path's end": "W49 7.20 -5.08 12.70; W50 6.28 -2.47 12.65; W51 5.37 0.04 12.78; W61 4.56 -5.20 12.70; W62 3.65 -2.61 12.71; W63 2.76 -0.01 12.75; Zn73 5.86 -4.10 14.91; C74 4.87 -0.51 15.72; C75 4.27 0.47 14.71; H76 4.68 -0.16 16.74; H77 4.42 -1.50 15.62; H78 5.95 -0.62 15.61; H79 4.53 1.50 14.99; H80 3.18 0.45 14.90; C81 4.06 -4.12 17.17; C82 5.53 -3.93 16.82; H83 3.69 -5.10 16.85; H84 3.89 -4.04 18.25; H85 3.42 -3.37 16.68; H86 5.91 -2.96 17.14; H87 6.15 -4.69 17.31"}, "run_times": ["search for the step's paths with the learned potential PET-MAD and D3(BJ) (87 atoms): 2,502 s on 16 vCPUs (Intel Xeon).", "first guesses at the step's saddles with the learned potential PET-MAD and D3(BJ) (87 atoms): 286 s on 16 vCPUs (AMD EPYC).", "searches for saddles and their ends with a learned potential, and not DFT, 3 runs (87 atoms): 17 to 169 s each on one shared H100.", "turning groups about their bonds, with no energies: 3 s on 4 vCPUs (Intel Xeon).", "relaxations with a learned potential, and not DFT, 2 runs (87 atoms): 17 to 25 s each on one shared H100.", "checks of the proposed structures with the learned potential PET-MAD and D3(BJ), 2 runs (87 atoms): 27 to 79 s each on 8 vCPUs (AMD EPYC, Intel Xeon).", "r²SCAN+rVV10 relaxation in our DFT code, with the learned potential PET-MAD choosing the steps, 9 runs (72 to 87 atoms): 165 to 770 s each on 16 vCPUs (AMD EPYC, Intel Xeon).", "r²SCAN+rVV10 single point in our DFT code, with a search for lower electronic states, 11 runs (72 to 87 atoms): 799 to 1,718 s each on 16 vCPUs (AMD EPYC, AMD EPYC 9755, Intel Xeon, Intel Xeon 6975P-C).", "r²SCAN+rVV10 relaxation of a molecule in our DFT code, with the learned potential PET-MAD choosing the steps (15 atoms): 30 s on 8 vCPUs (AMD EPYC).", "r²SCAN+rVV10 single point of a molecule in our DFT code, with a search for lower electronic states (15 atoms): 37 s on 8 vCPUs (AMD EPYC).", "r²SCAN+rVV10 search for saddles and their ends in our DFT code, with the learned potential PET-MAD choosing the steps (87 atoms): 7,487 s on 16 vCPUs (AMD EPYC).", "search for the lowest product with the learned potential PET-MAD and D3(BJ) (87 atoms): 337 s on 16 vCPUs (AMD EPYC).", "rev-vdW-DF2 single point of a molecule in our DFT code, with a search for lower electronic states (15 atoms): 21 s on 8 vCPUs (AMD EPYC).", "RPBE single point of a molecule in our DFT code, with a search for lower electronic states (15 atoms): 12 s on 8 vCPUs (AMD EPYC).", "rev-vdW-DF2 single point in our DFT code, with a search for lower electronic states (72 atoms): 497 s on 16 vCPUs (Intel Xeon).", "RPBE single point in our DFT code, with a search for lower electronic states (72 atoms): 303 s on 16 vCPUs (Intel Xeon).", "rev-vdW-DF2 single points on 2 structures in our DFT code, with a search for lower electronic states (87 atoms): 1,111 s on 16 vCPUs (Intel Xeon).", "RPBE single points on 2 structures in our DFT code, with a search for lower electronic states (87 atoms): 911 s on 16 vCPUs (Intel Xeon).", "r²SCAN+rVV10 force constants by finite differences in our DFT code, 3 runs (72 to 87 atoms): 418 to 8,060 s each on 16 vCPUs (AMD EPYC, Intel Xeon).", "r²SCAN+rVV10 force constants by finite differences in our DFT code (15 atoms): 469 s on 8 vCPUs (AMD EPYC)."]}